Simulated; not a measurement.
{"formula": "NaGaO2", "space_group": "Pna2_1", "property": "point defect", "of": {"defect": "N on O's site", "site": ["O", "4a", 0.1124, 0.1632, 0.4353]}, "method": {"name": "HSE06 supercell at one k-point, with the atoms held where r²SCAN left them after a search in PBEsol, and corrected for its size", "program": "VASP 6.6.1, with our DFT code for the band gap and the permittivities, and pydefect 0.10.1 for the correction"}, "notes": ["Charges from +1 to −1 were calculated, in a supercell of 64 atoms whose images lie 10.5 Å apart. There, at one mean-value k-point, away from Γ, VASP relaxed twelve defect structures with PBEsol, and then, with r²SCAN, the best at each charge that the defect held. A relaxation stops, often at its first step in the second functional, once it is predicted to gain under 4 meV more in the first or 8 meV in the second, and that gain is counted. One that runs out of steps may have up to 50 meV left. The size correction (after Kumagai and Oba) uses a static permittivity of 5.3 to 6.8 by axis. Of two sites it is on the one that is lowest at a charge of −1, by 0.09 eV in PBEsol. Its other charges were started only there, and on another site its levels may differ.", "Each charge's spin was chosen at a k-point that splits degenerate levels, and in PBEsol unless another came close there, so a higher one may be the true one. Only the nearest neighbours are listed, so longer bonds may be left out.", "The remaining notes are on the crystal's structure and ground state.", "The gap in r²SCAN is typically 20 to 30% too narrow, by our tests."], "caution": "Some of these results are doubtful; see the notes after them.", "structure": {"cell": {"a": 5.516, "b": 7.189, "c": 5.284}, "sites": [["Na", "4a", 0.0673, 0.1225, 0], ["Ga", "4a", 0.0639, 0.6262, 0.0159], ["O", "4a", 0.0398, 0.5888, 0.3617], ["O", "4a", 0.1124, 0.1632, 0.4353]], "relaxed_in": "r²SCAN", "starting_structure": "a measured one from the Crystallography Open Database"}, "values": {"host_band_gap_eV": 4.66, "stable_charges": [1, 0, -1], "transition_levels": [{"charges": "+1/0", "above_valence_band_eV": 1.09, "below_conduction_band_eV": 3.57}, {"charges": "0/-1", "above_valence_band_eV": 3.18, "below_conduction_band_eV": 1.48}]}, "ground_state": {"method": "r²SCAN", "program": "our DFT code", "energy_above_hull_meV_per_atom": 0, "magnetic_order": "none"}, "notes_on_the_results": {"notes": ["VASP then ran HSE06 on three of the defect's structures and on the perfect cell, with the atoms held. Those are the states that were stable in r²SCAN or might become so, and the hybrid hasn't tested any other charge. The valence-band top is the perfect cell's highest level, moved by r²SCAN's step from its k-point to the true top, and the gap of 4.7 eV is HSE06's by our DFT code.", "As the Fermi level rises through the gap, the defect's charge goes from +1 to 0, then −1. (+1/0) lies 1.09 eV above the valence-band top and 3.57 eV below the conduction-band bottom. (0/−1) lies 3.18 eV above the valence-band top and 1.48 eV below the conduction-band bottom.", "Counting from the valence-band top, the study from r²SCAN's energies, in the same gap, has (+1/0) at 1.11 eV; (0/−1) at 3.10 eV.", "At a charge of −1, it has 2 Ga at 1.83 Å and 2 Na at 2.27 to 2.33 Å, where O had 2 Ga at 1.85 Å and 2 Na at 2.31 to 2.33 Å. At a charge of 0, with one unpaired electron and 88% of the atoms' spin on one N, it has 2 Ga at 1.90 Å and 2 Na at 2.36 to 2.43 Å, where O had 2 Ga at 1.85 Å and 2 Na at 2.31 to 2.33 Å. At a charge of +1, with two unpaired electrons and 82% of the atoms' spin on one N, it has 2 Ga at 1.98 Å and 2 Na at 2.59 to 2.62 Å, where O had 2 Ga at 1.85 Å and 2 Na at 2.31 to 2.33 Å.", "HSE06 often makes so wide a gap too narrow, by a few tenths of an eV or, in the widest, by over 2 eV, so levels may lie further from one edge or both than is given, and one just inside the true gap may be missed."], "on_the_method": {"known_error": "Only two deep acceptors' levels were checked, which were 0.06 and 0.13 eV deeper than measured."}}, "run_times": {"this_property": ["Our DFT code, r²SCAN single point (16 atoms, 48 k-points): 7 s on 4 vCPUs (AMD EPYC).", "Our DFT code, HSE06 single point with band energies (16 atoms, 36 k-points, bands at 1 k-point): 28 s on 16 vCPUs (Intel Xeon).", "Our DFT code, r²SCAN single point with band energies (16 atoms, 96 k-points, bands at 4 k-points): 17 s on 4 vCPUs (Intel Xeon 6975P-C).", "Our DFT code, r²SCAN DFPT Γ-point phonons, permittivity and Born charges with their ground state (16 atoms, 48 k-points, further k-points of its own for the field's response): 1.7 min on 4 vCPUs (Intel Xeon 6975P-C).", "pydefect, finite-size charge corrections, 13 runs: 2 s each on 4 vCPUs, summing to 26 s.", "Its runs, timed or not, include those on the perfect crystal, and the semilocal search for the defect's structures."]}}